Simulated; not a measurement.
{"material": "amorphous Ti₅₀Zr₅₀ oxide", "family": "amorphous high-κ oxides", "design": {"base": "Zr", "second": "Ti", "second_percent": 50, "third": null, "third_percent": 0, "fourth": null, "fourth_percent": 0, "nitrogen": 0}, "nominal_atomic_percent": {"O": 66.67, "Ti": 16.67, "Zr": 16.67}, "method": "One cell of this glass, which learned potentials quenched from the melt and DFT then relaxed. One cell's values scatter about the glass's. Springs kept the hot anions from pairing. So fast a quench leaves more disorder than a real glass has, and the composition may really crystallise or unmix. VASP then calculated the cells in r²SCAN+rVV10 at one k-point, without spin. A cell counts as relaxed if no force is over 0.15 eV/Å. A learned potential proposes how the ions follow a strain or a field, and directions in which it slides are pinned. That can leave one cell's modulus a fifth too high. The moduli are Voigt's averages, an upper bound. Neighbours are counted within 1.32 times the cation's usual distance to its three nearest anions, and their means are over the cations. The mean bond length averages each kind of bond's median. The formation energy is from the elements' crystals and molecules, whose runs had their own cutoff and k-meshes, with no correction. The electrons' responses are plain r²SCAN's. The spectrum is of independent electrons on a finer mesh, with the empty bands raised by HSE06's shift. Tauc's line is fitted where α is 30,000 to 200,000 per cm, and no gap is given where it ends well below the cells' lowest transitions. The index is at 633 nm, from ε∞ in a finite field, with that spectrum's dispersion.", "check_against_measurements": {"summary": "Against measurements on dense films and bulk glasses of oxides and oxynitrides, this method's mean error, and its root-mean-square error in a change, were: density 1% low and 5% (45 cases); Young's modulus 18% low and 21% (29 cases); index 1% high and 3% (34 cases); dielectric constant κ 3% low and 37% (76 cases); Tauc gap 13% low and 23% (31 cases, and 1 with no value). Over amorphous materials of all sorts, they were 1% high and 2% for 50 bond lengths, and 1% high and 13% for 53 coordination numbers. No formation energy or thermal conductivity was compared.", "properties": {"density": {"bar": "met", "least_change_taken_as_resolved": "12%"}, "Young's modulus": {"bar": "missed, with an error in a change of 21% (23% among films), against a bar of 11% and 64% for predicting no change", "least_change_taken_as_resolved": "26%"}, "refractive index": {"bar": "missed, with an error in a change of 4.1% among films, against a bar of 3.5% and 19% for predicting no change", "least_change_taken_as_resolved": "7%"}, "dielectric constant κ": {"bar": "missed, with an error in a change of 37% (45% among films), against a bar of 15% and 90% for predicting no change", "least_change_taken_as_resolved": "57%"}, "Tauc gap": {"bar": "missed, with an error in a change of 23%, against a bar of 9% and 39% for predicting no change", "least_change_taken_as_resolved": "26%"}, "mean bond length": {"bar": "missed, with an error in a change of 2.7% among films, against a bar of 2% and 22% for predicting no change", "least_change_taken_as_resolved": "4%"}, "mean coordination number": {"bar": "missed, with an error in a change of 13% (15% among films), against a bar of 10% and 69% for predicting no change", "least_change_taken_as_resolved": "17%"}}}, "known_limit": "In the comparison with measurements, five of nine films with much La or Zr had a calculated κ of 1.6 to 1.8 times the measured one, though two of LaLuO₃ had a third too little. So a rise in κ that comes from adding either may not be real.", "atoms_in_the_cell": {"O": 68, "Ti": 17, "Zr": 17}, "density_g_per_cm3": 4.819, "youngs_modulus_gpa": 144.42, "mean_coordination": 6.294, "mean_bond_length_angstrom": 2.067, "formation_energy_ev_per_atom": -3.481, "bulk_modulus_gpa": 139.636, "shear_modulus_gpa": 54.39, "failures": [], "structure_from_the_learned_potential": {"cubic_cell_side_angstrom": 10.636, "positions_angstrom": {"O": [[1.404, 5.615, 4.499], [6.031, 5.619, 4.315], [6.919, 0.691, 2.157], [7.472, 4.287, 8.574], [7.432, 4.28, 6.013], [7.067, 1.777, 7.406], [1.022, 5.451, 1.801], [9.045, 5.413, 3.081], [6.165, 7.54, 9.246], [2.384, 9.204, 6.052], [2.049, 1.027, 10.596], [2.793, 3.632, 1.478], [9.988, 0.153, 8.864], [4.469, 0.25, 4.95], [4.6, 3.146, 9.052], [2.236, 3.703, 6.623], [5.175, 8.782, 6.706], [3.677, 4.961, 3.751], [9.665, 0.575, 6.217], [7.6, 10.505, 9.474], [1.277, 1.574, 8.192], [3.617, 7.703, 9.038], [8.867, 7.463, 9.084], [7.58, 8.678, 0.632], [4.907, 8.673, 3.589], [9.15, 6.055, 6.423], [0.578, 1.912, 1.671], [10.54, 0.113, 3.829], [10.481, 8.612, 6.401], [3.743, 7.087, 1.906], [10.292, 10.318, 0.843], [2.026, 8.54, 3.352], [1.57, 0.98, 5.763], [4.718, 5.456, 7.478], [2.089, 8.852, 0.774], [5.701, 4.163, 2.118], [10.174, 3.128, 6.275], [1.164, 6.51, 9.752], [6.705, 2.506, 4.314], [7.865, 9.676, 7.084], [4.596, 3.66, 5.684], [6.373, 7.041, 2.087], [4.129, 1.639, 7.154], [3.637, 7.167, 4.993], [10.244, 7.951, 4.006], [7.113, 10.388, 4.489], [1.621, 2.845, 4.001], [9.354, 2.66, 8.745], [9.402, 2.409, 3.72], [4.346, 1.697, 0.514], [8.163, 5.502, 0.389], [7.625, 7.897, 4.487], [2.524, 10.024, 8.635], [0.462, 8.678, 8.858], [8.841, 1.863, 0.472], [3.363, 5.238, 10.143], [1.717, 6.554, 6.867], [5.088, 0.029, 9.255], [2.855, 0.15, 2.497], [5.71, 5.541, 10.485], [6.654, 2.823, 0.007], [1.457, 3.439, 9.581], [8.793, 9.601, 2.79], [5.133, 9.69, 1.289], [4.332, 2.241, 3.489], [10.016, 7.573, 1.114], [10.094, 4.167, 0.318], [10.425, 4.868, 8.164]], "Ti": [[8.326, 3.608, 10.168], [8.484, 0.707, 7.729], [4.084, 9.097, 5.381], [4.639, 6.254, 9.113], [2.105, 8.417, 9.663], [1.945, 4.494, 3.185], [0.008, 1.824, 4.875], [0.845, 3.358, 7.687], [9.764, 5.71, 1.479], [8.785, 4.233, 7.199], [2.423, 1.679, 1.651], [3.545, 9.097, 2.028], [5.456, 3.822, 3.825], [6.968, 6.862, 0.283], [4.712, 6.725, 3.3], [1.585, 4.964, 10.612], [5.95, 1.001, 3.87]], "Zr": [[1.316, 7.649, 5.074], [3.272, 1.959, 5.327], [9.256, 9.143, 10.066], [4.673, 3.801, 0.44], [6.857, 8.981, 2.604], [8.005, 5.947, 4.701], [6.218, 9.279, 8.28], [0.974, 10.293, 7.309], [5.713, 3.294, 7.392], [8.986, 9.43, 5.006], [3.461, 1.279, 9.07], [6.234, 0.823, 0.224], [0.127, 1.738, 10.206], [3.251, 5.392, 5.985], [10.458, 6.877, 7.934], [9.244, 1.027, 2.307], [0.304, 8.95, 2.32]]}}, "structure_relaxed_by_dft": {"cubic_cell_side_angstrom": 10.596, "positions_angstrom": {"O": [[1.327, 5.559, 4.525], [5.978, 5.634, 4.401], [6.895, 0.633, 2.158], [7.421, 4.213, 8.587], [7.396, 4.226, 6.039], [7.031, 1.746, 7.328], [0.986, 5.427, 1.822], [8.979, 5.365, 3.134], [6.169, 7.569, 9.079], [2.401, 9.157, 6.043], [2.026, 1.014, 10.571], [2.746, 3.655, 1.457], [9.993, 0.181, 8.854], [4.473, 0.221, 4.828], [4.626, 3.126, 9.027], [2.266, 3.66, 6.56], [5.189, 8.732, 6.576], [3.586, 4.915, 3.775], [9.676, 0.569, 6.221], [7.568, 10.545, 9.412], [1.308, 1.582, 8.14], [3.624, 7.729, 9.076], [8.769, 7.319, 9.269], [7.53, 8.719, 0.57], [4.916, 8.545, 3.496], [9.048, 6.045, 6.499], [0.564, 1.907, 1.685], [10.51, 0.09, 3.824], [10.453, 8.549, 6.412], [3.672, 7.065, 1.793], [10.209, 10.263, 0.862], [2.036, 8.522, 3.367], [1.597, 0.94, 5.729], [4.7, 5.421, 7.433], [2.01, 8.839, 0.803], [5.385, 4.644, 2.165], [10.164, 3.116, 6.26], [1.169, 6.471, 9.753], [6.763, 2.618, 4.071], [7.917, 9.614, 7.099], [4.619, 3.625, 5.605], [6.406, 7.007, 1.939], [4.129, 1.643, 7.094], [3.569, 7.119, 4.946], [10.204, 7.892, 4.018], [7.177, 10.489, 4.565], [1.641, 2.775, 3.981], [9.274, 2.598, 8.685], [9.406, 2.402, 3.716], [4.3, 1.734, 0.528], [8.115, 5.363, 0.457], [7.579, 7.89, 4.476], [2.472, 9.98, 8.639], [0.398, 8.616, 8.86], [8.793, 1.855, 0.489], [3.383, 5.226, 10.09], [1.676, 6.493, 6.892], [5.045, 0.077, 9.192], [2.84, 0.156, 2.498], [5.775, 5.565, 10.332], [6.599, 2.856, 0.202], [1.512, 3.424, 9.534], [8.747, 9.544, 2.804], [5.076, 9.685, 1.248], [4.364, 2.271, 3.4], [9.907, 7.488, 1.195], [10.094, 4.081, 0.303], [10.379, 4.807, 8.173]], "Ti": [[8.279, 3.567, 10.207], [8.496, 0.775, 7.736], [4.062, 8.988, 5.266], [4.636, 6.263, 9.052], [2.069, 8.374, 9.666], [1.879, 4.458, 3.202], [0.033, 1.788, 4.873], [0.886, 3.346, 7.634], [9.694, 5.656, 1.528], [8.752, 4.172, 7.233], [2.427, 1.683, 1.653], [3.521, 9.051, 2.033], [5.413, 3.833, 3.816], [7.131, 6.878, 0.028], [4.778, 6.518, 3.019], [1.599, 4.918, 0.019], [6.001, 1.021, 3.837]], "Zr": [[1.316, 7.594, 5.085], [3.286, 1.902, 5.259], [9.214, 9.171, 10.025], [4.673, 3.848, 0.442], [6.83, 8.888, 2.552], [7.944, 5.937, 4.754], [6.183, 9.327, 8.144], [0.978, 10.228, 7.278], [5.705, 3.287, 7.349], [8.951, 9.388, 5.02], [3.418, 1.321, 9.022], [6.15, 0.795, 0.24], [0.141, 1.773, 10.187], [3.26, 5.372, 5.931], [10.41, 6.817, 7.942], [9.2, 1.01, 2.322], [0.288, 8.9, 2.352]]}}, "run_times": ["melt and quench on the learned potential PET-MAD-S 1.6, 6 runs (102 atoms): 3,367 to 4,287 s each on 4 vCPUs (Intel Xeon).", "r²SCAN+rVV10 relaxation in VASP, 6 runs (102 atoms): 402 to 1,839 s each on 16 vCPUs (AMD EPYC, Intel Xeon).", "r²SCAN response to a field in VASP, 4 runs (102 atoms): 1,208 to 2,189 s each on 16 vCPUs (AMD EPYC, Intel Xeon).", "r²SCAN+rVV10 force constants in VASP, 4 runs (102 atoms): 797 to 1,094 s each on 16 vCPUs (AMD EPYC, Intel Xeon).", "r²SCAN+rVV10 elastic constants in VASP, 6 runs (102 atoms): 979 to 1,944 s each on 16 vCPUs (AMD EPYC, Intel Xeon).", "HSE06 levels in VASP, 4 runs (102 atoms): 233 to 377 s each on 16 vCPUs (AMD EPYC, Intel Xeon).", "r²SCAN optical spectrum in VASP, 4 runs (102 atoms): 626 to 761 s each on 16 vCPUs (AMD EPYC, Intel Xeon)."]}